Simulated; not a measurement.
{"formula": "Sr2NiGa3Ge4", "space_group": "P-4m2", "property": "optical response and colour of a metal", "method": {"name": "r²SCAN", "program": "dft", "known_error": "In our tests on 21 metals, its reflectance near 633 nm missed the measured one by 4 percentage points in the median, but by 19 to 28 in copper, TiN and AuAl₂, and in an earlier test by 38 in VN."}, "notes": ["The spectrum is that of independent particles, without local fields or spin–orbit coupling. The free electrons' damping isn't calculated, but taken as 0.1 eV. The transitions between bands are smeared by 0.1 eV, and their lifetimes, which would smooth peaks and dips, are left out.", "A reflectance is a flat surface's at normal incidence, and the colour is that of its mirror reflection in daylight. They and ε are means over polarisations. The film is free-standing and has that mean ε, and the sunlight is AM1.5G. The sphere is far smaller than the wavelength, and a value for a range is a mean over photon energy. The dip is the lowest clear local minimum from 390 to 750 nm, and its place is only rough.", "The lowest plasmon is taken as the first energy at which ε₁ rises through zero with an ε₂ under 2, or under 5 if that zero is sharp. The strongest peak of energy loss can lie far higher. Over 8 eV ε₁ often grazes zero, so the plasmon can be many eV wide, and another zero could have counted. Its energy hasn't been tested against measurement."], "structure": {"cell": {"a": 4.468, "c": 10.203}, "sites": [["Sr", "2g", 0, 0.5, 0.2414], ["Ni", "1a", 0, 0, 0], ["Ga", "1b", 0.5, 0.5, 0], ["Ga", "2g", 0, 0.5, 0.6312], ["Ge", "1c", 0.5, 0.5, 0.5], ["Ge", "1d", 0, 0, 0.5], ["Ge", "2g", 0, 0.5, 0.8801]], "relaxed_in": "r²SCAN", "starting_structure": "a calculated one from the Alexandria database"}, "values": {"unscreened_plasma_energy_of_free_electrons_eV": 4.48, "least_unscreened_plasma_energy_over_polarisations_eV": 1.25, "polarisation_of_plasmon_and_onset": "across c", "lowest_plasmon_eV": 13.82, "interband_onset_eV": null, "reflectance_percent": {"450 nm": 47, "550 nm": 51, "633 nm": 57, "650 nm": 59}, "permittivity_at_633_nm": {"ε1": -3.3, "ε2": 17}, "dip_in_reflectance": {"wavelength_nm": 440, "reflectance_percent": 47}, "interband_ε2": {"0.5 eV": 73, "0.75 eV": 46, "1 eV": 30, "1.25 eV": 22, "1.5 eV": 22, "2 eV": 17, "3 eV": 17, "5 eV": 7.8}, "plasmonic_quality_−ε1/ε2_at_633_nm": 0.19, "colour_CIELAB": {"L*": 77, "a*": 4, "b*": 4, "C*": 6}, "sunlight_absorbed_by_an_opaque_piece_percent": 39, "daylight_through_a_10_nm_film_percent": 28, "width_of_hyperbolic_range_eV": 0.06, "absorption_of_a_small_sphere_in_water_um2_per_um3": {"400 to 700 nm": 15, "700 to 1350 nm": 4.3}, "mean_interband_ε2_from_800_to_2500_nm": 35}, "ground_state": {"method": "r²SCAN", "program": "dft", "energy_above_hull_meV_per_atom": 137, "magnetic_order": "none"}, "notes_on_the_results": {"notes": ["The free electrons' plasma energy is 4.48 eV (5.4 across c and 1.3 along c). The plasmon is given for light polarised across c, where the crystal conducts best. That polarisation's ε₁ first rises through zero at 2.41 eV, but with an ε₂ of 14 that is too damped to count as a plasmon. The lowest zero that is sharp, or has little loss, is the plasmon at 13.82 eV.", "Up to 8 eV, the mean ε₂ of the transitions between bands has a local peak of 18 at 3.3 eV. For light polarised across c, the ε₂ of the transitions between bands is already over 1 at 0.3 eV, the lowest energy that is looked at, so no onset is given. A clear window, in which it stays under 1 just above the plasmon, is looked for only where the plasmon lies under 5 eV.", "At 633 nm, by axis, ε is −5.8 + 13i across c and 1.6 + 26i along c.", "The absorption of a small sphere of it in water has no strong, clear peak between 0.5 and 5 eV, but rises to 63 μm² per μm³ by 5 eV. The sphere's plasmon needs ε₁ near −3.5 and a small ε₂.", "From 0.90 eV to 0.96 eV the crystal is hyperbolic: ε₁ is negative for one polarisation and positive for another, and in both larger in size than ε₂. The loss matters least at 0.91 eV, where ε is −53 + 50i across c and 23 + 23i along c. Its lower end is set by the negative ε₁, and just beyond it ε is −53 + 53i across c. Its upper end is set by the positive ε₁, and just beyond it ε is 23 + 24i along c."]}, "run_times": {"this_property": ["r²SCAN single point with independent-particle optics (10 atoms, 294 k-points, 147-point k-mesh for the optics, 142 bands, k·p interpolation between the k-points): 93 s on 4 vCPUs (Intel Xeon)."]}}